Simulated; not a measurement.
{"formula": "ScRhIrGa", "space_group": "F-43m", "property": "band gap", "method": {"name": "HSE06, without phonons or spin–orbit coupling, but for the values that name the coupling", "program": "dft", "known_error": "In our tests HSE06 closed several narrow gaps, of up to 0.3 eV, and an optical one of 0.75 eV. A zero can also be false where the real crystal has a lower symmetry."}, "values": {"band_gap_eV": 0.0, "band_gap_with_spin_orbit_eV": 0.0}, "structure": {"cell": {"a": 6.201}, "sites": [["Sc", "4a", 0, 0, 0], ["Rh", "4c", 0.25, 0.25, 0.25], ["Ir", "4d", 0.75, 0.75, 0.75], ["Ga", "4b", 0.5, 0.5, 0.5]], "relaxed_in": "r²SCAN", "starting_structure": "a calculated one from the Open Quantum Materials Database"}, "ground_state": {"method": "r²SCAN", "program": "dft", "energy_above_hull_meV_per_atom": 0, "band_gap_eV": 0.0, "band_gap_with_spin_orbit_eV": 0.0, "magnetic_order": "none"}, "notes_on_the_results": {"notes": ["When HSE06 is made self-consistent with spin–orbit coupling, there is still no gap."]}, "run_times": {"this_property": ["HSE06 single point with band energies (4 atoms, 6×6×6 k-mesh, bands at 4 k-points): 9 s on 16 vCPUs (AMD EPYC).", "r²SCAN+SOC single point with band energies (4 atoms, 432 k-points, with a search for the band edges over many further k-points): 13 s on 4 vCPUs (AMD EPYC).", "HSE06+SOC single point with band energies (4 atoms, 6×6×6 k-mesh, bands at 2 k-points): 75 s on 16 vCPUs (AMD EPYC).", "Together these used 23 vCPU-minutes."]}}